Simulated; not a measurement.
{"formula": "CaAg5Sn2", "space_group": "Immm", "property": "electric field gradients and quadrupole couplings", "method": {"name": "r²SCAN", "program": "dft", "known_error": "In our tests on 74 crystals, 83 quadrupole couplings of various elements lay typically 10% from the measured ones, and within 25% four times in five, though small ones can be far off."}, "notes": ["The gradients are for atoms at rest. Vzz is the tensor's principal value of largest size. A coupling is the size of eQVzz/h, for the isotope's tabulated quadrupole moment Q (Stone, IAEA, INDC(NDS)-0833, 2021). A site's number counts its element's sites in the structure's order.", "Spin–orbit coupling is left out, which can move the gradients at and beside Sn. In our tests it moved some heavy elements' by next to nothing, and Bi's in Bi₂Se₃ by over half.", "The remaining notes are on the crystal's structure and ground state.", "r²SCAN puts grey tin, the reference for Sn, about 0.1 eV per atom too far below white tin, the metal (against the real difference in Mehl et al., arXiv:2010.07168). So a metal's formation energy can be about 0.1 eV too high for each Sn atom, as our fit to measured intermetallics also finds, with a wide scatter. That changes its energy above the hull only where elemental Sn is a competing phase."], "caution": "Some of these results are doubtful; see the notes after them.", "structure": {"cell": {"a": 4.305, "b": 7.816, "c": 10.553}, "sites": [["Ca", "2a", 0, 0, 0], ["Ag", "2d", 0.5, 0, 0.5], ["Ag", "8l", 0, 0.1812, 0.3653], ["Sn", "4j", 0.5, 0, 0.2375]], "relaxed_in": "r²SCAN", "starting_structure": "a calculated one from the Alexandria database"}, "values": {"sites": {"Ca": {"Vzz_1e21_V_per_m2": -0.93, "asymmetry": 0.97, "isotope": "43Ca", "quadrupole_coupling_size_MHz": 0.918, "highest_NQR_line_MHz": 0.177}, "Ag1": {"Vzz_1e21_V_per_m2": 7.26, "asymmetry": 0.57}, "Ag2": {"Vzz_1e21_V_per_m2": -4.83, "asymmetry": 0.11}, "Sn": {"Vzz_1e21_V_per_m2": 6.47, "asymmetry": 0.95}}}, "ground_state": {"method": "r²SCAN", "program": "dft", "energy_above_hull_meV_per_atom": 99, "magnetic_order": "none"}, "notes_on_the_results": {"notes": ["At Ag1, Ag2 and Sn, a coarser mesh of k-points may change the gradient by up to a quarter, or by 0.04 × 10²¹ V/m² where it is small.", "Where the asymmetry is near 1, Vzz's sign and axis say little."]}, "run_times": {"this_property": ["r²SCAN single point with electric field gradients, 2 runs (8 atoms): 9 s (1,080 k-points) and 24 s (2,304 k-points) on 16 vCPUs (AMD EPYC)."]}}